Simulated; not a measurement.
{"series": "Ions by the loss of H from SiHMe(OEt)ₙ, in the gas", "what_changes": "the number of OEt ligands, n", "about": "These values are gathered from the members' own records, and the series may have further members that aren't given here. A pair of members is compared in the methods that have both. The methods disagree on it if two put it in opposite orders, each by more than any stated margin, and it's otherwise too close to tell if one is within that margin. Signs are counted likewise. A percentage is null where the mean size is within the margin. Agreement between methods doesn't show that they're right.", "quantities": [{"quantity": "the threshold at 0 K of dissociative attachment, with the electron on what is lost, in eV", "methods_and_checks": ["A threshold is the least energy that an electron has to bring for the parts at rest, with no barrier or resonance calculated, and a negative one means that the step gives out energy. Single points in PySCF, in a triple-zeta basis with diffuse functions (quadruple zeta for CCSD(T)), on ωB97X-D3(BJ) structures, with a shared spin–orbit shift and, unless the value is vertical, zero-point energy. A member may never have been made. Each ion has the lowest form that any start reached. Other isomers weren't searched for, and may lie lower. Thresholds of attachment aren't checked against measurements."], "members": [{"member": "e⁻ + SiHMe → SiMe + H⁻", "ωB97M-V": 2.5, "PBE0-D3(BJ)": 2.47, "r²SCAN-D4": 2.4, "B2GP-PLYP-D3(BJ)": 2.62, "CCSD(T)": 2.5}, {"member": "e⁻ + SiHMe(OEt) → SiMe(OEt) + H⁻", "ωB97M-V": 1.36, "PBE0-D3(BJ)": 1.76, "r²SCAN-D4": 1.81, "B2GP-PLYP-D3(BJ)": 1.75, "CCSD(T)": 1.52}, {"member": "e⁻ + SiHMe(OEt)2 → SiMe(OEt)2 + H⁻", "ωB97M-V": 3.34, "PBE0-D3(BJ)": 3.25, "r²SCAN-D4": 3.16, "B2GP-PLYP-D3(BJ)": 3.46, "CCSD(T)": 3.35}], "agreement": {"margin": 0.05, "all methods": {"on_each_member's_sign": {"agree": 3, "disagree": 0}, "on_each_pair's_order": {"agree": 3, "disagree": 0}}, "PBE0-D3(BJ) against ωB97M-V": {"on_each_member's_sign": {"agree": 3, "disagree": 0}, "on_each_pair's_order": {"agree": 3, "disagree": 0}, "mean_difference": 0.0933, "mean_absolute_difference_as_percent_of_the_mean_size": 7.2, "mean_absolute_difference_in_changes_between_members_as_percent_of_their_mean_size": 24.7}, "r²SCAN-D4 against ωB97M-V": {"on_each_member's_sign": {"agree": 3, "disagree": 0}, "on_each_pair's_order": {"agree": 3, "disagree": 0}, "mean_difference": 0.0567, "mean_absolute_difference_as_percent_of_the_mean_size": 10.1, "mean_absolute_difference_in_changes_between_members_as_percent_of_their_mean_size": 31.8}, "B2GP-PLYP-D3(BJ) against ωB97M-V": {"on_each_member's_sign": {"agree": 3, "disagree": 0}, "on_each_pair's_order": {"agree": 3, "disagree": 0}, "mean_difference": 0.21, "mean_absolute_difference_as_percent_of_the_mean_size": 8.8, "mean_absolute_difference_in_changes_between_members_as_percent_of_their_mean_size": 13.6}, "CCSD(T) against ωB97M-V": {"on_each_member's_sign": {"agree": 3, "disagree": 0}, "on_each_pair's_order": {"agree": 3, "disagree": 0}, "mean_difference": 0.0567, "mean_absolute_difference_as_percent_of_the_mean_size": 2.4, "mean_absolute_difference_in_changes_between_members_as_percent_of_their_mean_size": 8.1}}}, {"quantity": "the threshold at 0 K of dissociative ionisation, in eV", "methods_and_checks": ["A threshold is the least energy that an electron has to bring for the parts at rest, with no barrier or resonance calculated, and a negative one means that the step gives out energy. Single points in PySCF, in a triple-zeta basis with diffuse functions (quadruple zeta for CCSD(T)), on ωB97X-D3(BJ) structures, with a shared spin–orbit shift and, unless the value is vertical, zero-point energy. A member may never have been made. Each ion has the lowest form that any start reached. Other isomers weren't searched for, and may lie lower. The check that follows covers only the members that are marked as within it. On 16 measured thresholds of dissociative ionisation (of halomethanes, three hydrides and three carbonyls), ωB97M-V is off by a mean of 0.25 eV (2.1%), which passes the limit of 3% that was set beforehand, as do its trends."], "members": [{"member": "e⁻ + SiHMe → SiMe⁺ + H + 2 e⁻", "ωB97M-V": 10.05, "PBE0-D3(BJ)": 10.15, "r²SCAN-D4": 10.25, "B2GP-PLYP-D3(BJ)": 10.08, "CCSD(T)": 10.24}, {"member": "e⁻ + SiHMe(OEt) → SiMe(OEt)⁺ + H + 2 e⁻", "ωB97M-V": 9.96, "PBE0-D3(BJ)": 9.99, "r²SCAN-D4": 10.02, "B2GP-PLYP-D3(BJ)": 9.96, "CCSD(T)": 10.13}, {"member": "e⁻ + SiHMe(OEt)2 → SiMe(OEt)2⁺ + H + 2 e⁻", "ωB97M-V": 9.72, "PBE0-D3(BJ)": 9.65, "r²SCAN-D4": 9.7, "B2GP-PLYP-D3(BJ)": 9.65, "CCSD(T)": 9.83}], "agreement": {"margin": 0.05, "all methods": {"on_each_member's_sign": {"agree": 3, "disagree": 0}, "on_each_pair's_order": {"agree": 3, "disagree": 0}}, "PBE0-D3(BJ) against ωB97M-V": {"on_each_member's_sign": {"agree": 3, "disagree": 0}, "on_each_pair's_order": {"agree": 3, "disagree": 0}, "mean_difference": 0.02, "mean_absolute_difference_as_percent_of_the_mean_size": 0.7, "mean_absolute_difference_in_changes_between_members_as_percent_of_their_mean_size": 51.5}, "r²SCAN-D4 against ωB97M-V": {"on_each_member's_sign": {"agree": 3, "disagree": 0}, "on_each_pair's_order": {"agree": 3, "disagree": 0}, "mean_difference": 0.08, "mean_absolute_difference_as_percent_of_the_mean_size": 0.9, "mean_absolute_difference_in_changes_between_members_as_percent_of_their_mean_size": 66.7}, "B2GP-PLYP-D3(BJ) against ωB97M-V": {"on_each_member's_sign": {"agree": 3, "disagree": 0}, "on_each_pair's_order": {"agree": 3, "disagree": 0}, "mean_difference": -0.0133, "mean_absolute_difference_as_percent_of_the_mean_size": 0.3, "mean_absolute_difference_in_changes_between_members_as_percent_of_their_mean_size": 30.3}, "CCSD(T) against ωB97M-V": {"on_each_member's_sign": {"agree": 3, "disagree": 0}, "on_each_pair's_order": {"agree": 3, "disagree": 0}, "mean_difference": 0.157, "mean_absolute_difference_as_percent_of_the_mean_size": 1.6, "mean_absolute_difference_in_changes_between_members_as_percent_of_their_mean_size": 24.2}}}, {"quantity": "the threshold at 0 K of dissociative attachment, with the electron on what remains, in eV", "methods_and_checks": ["A threshold is the least energy that an electron has to bring for the parts at rest, with no barrier or resonance calculated, and a negative one means that the step gives out energy. Single points in PySCF, in a triple-zeta basis with diffuse functions (quadruple zeta for CCSD(T)), on ωB97X-D3(BJ) structures, with a shared spin–orbit shift and, unless the value is vertical, zero-point energy. A member may never have been made. Each ion has the lowest form that any start reached. Other isomers weren't searched for, and may lie lower. Thresholds of attachment aren't checked against measurements."], "members": [{"member": "e⁻ + SiHMe → SiMe⁻ + H", "ωB97M-V": 2.56, "PBE0-D3(BJ)": 2.16, "r²SCAN-D4": 2.08, "B2GP-PLYP-D3(BJ)": 2.37, "CCSD(T)": 2.39}, {"member": "e⁻ + SiHMe(OEt) → SiMe(OEt)⁻ + H", "ωB97M-V": 2.13, "PBE0-D3(BJ)": 2.13, "r²SCAN-D4": 2.19, "B2GP-PLYP-D3(BJ)": 2.21, "CCSD(T)": 2.15}, {"member": "e⁻ + SiHMe(OEt)2 → SiMe(OEt)2⁻ + H", "ωB97M-V": 2.83, "PBE0-D3(BJ)": 2.81, "r²SCAN-D4": 2.86, "B2GP-PLYP-D3(BJ)": 2.91, "CCSD(T)": 2.86}], "agreement": {"margin": 0.05, "all methods": {"on_each_member's_sign": {"agree": 3, "disagree": 0}, "on_each_pair's_order": {"agree": 2, "disagree": 1}}, "PBE0-D3(BJ) against ωB97M-V": {"on_each_member's_sign": {"agree": 3, "disagree": 0}, "on_each_pair's_order": {"agree": 2, "disagree": 0, "too_close_to_tell": 1}, "mean_difference": -0.14, "mean_absolute_difference_as_percent_of_the_mean_size": 5.6, "mean_absolute_difference_in_changes_between_members_as_percent_of_their_mean_size": 57.1}, "r²SCAN-D4 against ωB97M-V": {"on_each_member's_sign": {"agree": 3, "disagree": 0}, "on_each_pair's_order": {"agree": 2, "disagree": 1}, "mean_difference": -0.13, "mean_absolute_difference_as_percent_of_the_mean_size": 7.6, "mean_absolute_difference_in_changes_between_members_as_percent_of_their_mean_size": 77.1}, "B2GP-PLYP-D3(BJ) against ωB97M-V": {"on_each_member's_sign": {"agree": 3, "disagree": 0}, "on_each_pair's_order": {"agree": 3, "disagree": 0}, "mean_difference": -0.01, "mean_absolute_difference_as_percent_of_the_mean_size": 4.7, "mean_absolute_difference_in_changes_between_members_as_percent_of_their_mean_size": 38.6}, "CCSD(T) against ωB97M-V": {"on_each_member's_sign": {"agree": 3, "disagree": 0}, "on_each_pair's_order": {"agree": 3, "disagree": 0}, "mean_difference": -0.04, "mean_absolute_difference_as_percent_of_the_mean_size": 2.9, "mean_absolute_difference_in_changes_between_members_as_percent_of_their_mean_size": 28.6}}}]}